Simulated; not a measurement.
{"formula": "Sn2P2O7", "space_group": "C2/c", "property": "electric field gradients and quadrupole couplings", "method": {"name": "r²SCAN+rVV10", "program": "dft", "known_error": "In our tests on 74 crystals, 83 quadrupole couplings of various elements lay typically 10% from the measured ones, and within 25% four times in five, though small ones can be far off."}, "notes": ["The gradients are for atoms at rest. Vzz is the tensor's principal value of largest size. A coupling is the size of eQVzz/h, for the isotope's tabulated quadrupole moment Q (Stone, IAEA, INDC(NDS)-0833, 2021). A site's number counts its element's sites in the structure's order.", "Spin–orbit coupling is left out, which can move the gradients at and beside Sn. In our tests it moved some heavy elements' by next to nothing, and Bi's in Bi₂Se₃ by over half.", "The remaining notes are on the crystal's structure and ground state.", "The gap in r²SCAN+rVV10 is typically 20 to 30% too narrow, by our tests."], "caution": "The crystal's structure or ground state is in some doubt; see the notes after the results.", "structure": {"cell": {"a": 6.868, "b": 8.157, "c": 11.715, "beta": 96.61}, "sites": [["Sn", "8f", 0.0372, 0.1916, 0.0529], ["P", "8f", 0.1877, 0.443, 0.7089], ["O", "4e", 0, 0.6503, 0.25], ["O", "8f", 0.1143, 0.3957, 0.1568], ["O", "8f", 0.1675, 0.0354, 0.1846], ["O", "8f", 0.238, 0.17, 0.3809]], "relaxed_in": "r²SCAN+rVV10", "starting_structure": "a calculated one from the Alexandria database"}, "values": {"sites": {"Sn": {"Vzz_1e21_V_per_m2": -21.7, "asymmetry": 0.18}, "P": {"Vzz_1e21_V_per_m2": 4.63, "asymmetry": 0.33}, "O1": {"Vzz_1e21_V_per_m2": 13.0, "asymmetry": 0.52, "Vzz_axis": "at 28° to its shortest bond (to P)", "isotope": "17O", "quadrupole_coupling_size_MHz": 8.06, "highest_NQR_line_MHz": 2.31}, "O2": {"Vzz_1e21_V_per_m2": 11.7, "asymmetry": 0.12, "Vzz_axis": "towards a neighbouring P", "isotope": "17O", "quadrupole_coupling_size_MHz": 7.22, "highest_NQR_line_MHz": 2.16}, "O3": {"Vzz_1e21_V_per_m2": 10.2, "asymmetry": 0.28, "Vzz_axis": "at 13° to its shortest bond (to P)", "isotope": "17O", "quadrupole_coupling_size_MHz": 6.3, "highest_NQR_line_MHz": 1.86}, "O4": {"Vzz_1e21_V_per_m2": 10.1, "asymmetry": 0.44, "Vzz_axis": "at 14° to its shortest bond (to P)", "isotope": "17O", "quadrupole_coupling_size_MHz": 6.26, "highest_NQR_line_MHz": 1.81}}}, "ground_state": {"method": "r²SCAN+rVV10", "program": "dft", "energy_above_hull_meV_per_atom": 41, "magnetic_order": "none"}, "notes_on_the_results": {"notes": ["By Löwdin's projections, O1's p orbital along the axis of Vzz holds 1.47 electrons, and the two across it 1.80 each on average; O2's p orbital along the axis of Vzz holds 1.51 electrons, and the two across it 1.81 each on average; O3's p orbital along the axis of Vzz holds 1.52 electrons, and the two across it 1.79 each on average. These counts move charge from anions to cations, so they compare only between sites with like neighbours, and to about 0.03 electron. In our tests such counts followed large changes of a gradient, but not always those of about 10%.", "The remaining notes are on the crystal's structure and ground state.", "The crystal lies 41 meV per atom above another structure of this formula, a measured one (COD 4000542) in space group P-1."]}, "run_times": {"this_property": ["r²SCAN+rVV10 single point with electric field gradients (22 atoms, 147 k-points): 10 s on 16 vCPUs (Intel Xeon).", "r²SCAN+rVV10 single point (22 atoms, 147 k-points): 25 s on 16 vCPUs (Intel Xeon).", "Together these used 9.3 vCPU-minutes."]}}